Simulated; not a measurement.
{"formula": "C10H6I2", "space_group": "Cc", "property": "band gap", "method": {"name": "HSE06, without phonons or spin–orbit coupling, but for the values that name the coupling", "program": "dft", "known_error": ""}, "notes": ["The change that spin–orbit coupling makes to the gap is from HSE06 made self-consistent with it.", "Coordinates of k are in the reciprocal axes of the conventional cell."], "values": {"band_gap_eV": 2.06, "gap_type": "indirect, but nearly direct", "valence_top_at": "zone-boundary point k = (0, 1, 0)", "conduction_bottom_at": "Γ", "least_direct_gap_eV": 2.08, "least_direct_gap_at": "zone-boundary point k = (0, 1, 0)", "band_gap_with_spin_orbit_eV": 2.04, "least_direct_gap_with_spin_orbit_eV": 2.06}, "structure": {"cell": {"a": 7.44, "b": 23.737, "c": 5.518, "beta": 97.15}, "sites": [["C", "4a", 0, 0.0546, 0], ["C", "4a", 0.0104, 0.1305, 0.3218], ["C", "4a", 0.0565, 0.3468, 0.4522], ["C", "4a", 0.1599, 0.0623, 0.8981], ["C", "4a", 0.1726, 0.1583, 0.3009], ["C", "4a", 0.2942, 0.1022, 0.9554], ["C", "4a", 0.299, 0.1477, 0.1421], ["C", "4a", 0.4348, 0.4151, 0.6868], ["C", "4a", 0.455, 0.1077, 0.8482], ["C", "4a", 0.4619, 0.1771, 0.1301], ["H", "4a", 0.1858, 0.3327, 0.4047], ["H", "4a", 0.1838, 0.0328, 0.7543], ["H", "4a", 0.2053, 0.1931, 0.427], ["H", "4a", 0.3042, 0.4289, 0.7336], ["H", "4a", 0.4147, 0.4797, 0.424], ["H", "4a", 0.4325, 0.3532, 0.9603], ["I", "4a", 0.0323, 0.4456, 0.0804], ["I", "4a", 0.0579, 0.2561, 0.8518]], "relaxed_in": "r²SCAN+rVV10", "starting_structure": "a measured one from the Crystallography Open Database"}, "ground_state": {"method": "r²SCAN+rVV10", "program": "dft", "energy_above_hull_meV_per_atom": 269, "band_gap_eV": 1.49, "band_gap_with_spin_orbit_eV": 1.48, "magnetic_order": "none"}, "notes_on_the_results": {"notes": ["At their nearest, the two edges' k-points lie 0.26 Å⁻¹ apart."]}, "run_times": {"this_property": ["HSE06 single point with band energies (36 atoms, 36 k-points, bands at 3 k-points): 84 s on 32 vCPUs (Intel Xeon).", "HSE06 single point with band energies (36 atoms, 9 k-points, bands at 2 k-points): 14 s on 16 vCPUs (AMD EPYC).", "HSE06+SOC single point with band energies (36 atoms, 9 k-points, bands at 2 k-points): 3.2 min on 32 vCPUs (Intel Xeon).", "Together these used 2.5 vCPU-hours."]}}